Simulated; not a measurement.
{"layers_of": "SiCl", "formula": "SiCl", "series": "Only the coverage changes.", "face": "CsCl-type RuSi(110)", "about": "Part of a network of reactions for the thermal atomic layer deposition of RuSi on itself. The slab was cut from the crystal at rev-vdW-DF2's lattice (a = 2.931 Å), and is 6.3 Å thick, with its lowest 50% of atoms held and Ru and Si outermost. In rev-vdW-DF2 it had the lowest surface energy of 8 endings of 5 low-index faces that aren't polar, each in its smallest cell, at chemical potentials midway between those of the film's equilibria with its two neighbouring solids. In rev-vdW-DF2's tests of this slab with Cl, CO and an adatom, a finer k-mesh than the energies' moved an energy of adsorption by up to 0.03 eV (1.5%), a wider cell (where the site was the same) by 0.02 eV (1.1%), and more held layers by 0.04 eV (2.2%), where the percentages are of those energies' mean size. The film is taken to be this form of the crystal, though it may grow in another, or be amorphous.", "method": "Plane-wave PAW DFT in our DFT code. rev-vdW-DF2 made the structures and vibrations, from starts that learned potentials proposed, and r²SCAN+rVV10, optB88-vdW and RPBE are single points on those structures. optB88-vdW is close kin to rev-vdW-DF2, so their agreement shows little. RPBE has no dispersion, so it binds large fragments too weakly, to the slab and to each other. A star marks what is adsorbed. Energies are electronic, with no zero-point energy unless they say so. PET-MAD ran with D3 dispersion. The slab is Ru32Si32, with its lowest 32 atoms held, in a cell of 0.97 nm² by 25 Å, with a dipole correction. Its k-mesh is 2×2 shifted for structures and 3×3 for energies, which are extrapolated from a Gaussian smearing of 0.2 eV. Each energy had a search for lower electronic states. rev-vdW-DF2's also tested for a magnet, and the other methods have spin only where it found one. Each layer is the lowest that was found with every copy whole and touching the slab, and with no atom of the slab over about 1.8 Å from its site. It has to repeat with the cell, so an order that doesn't fit is missed. Copies may not come within bonding distance, of about 1.25 single bonds, except by metal, Si or B atoms, or as bare P. Nothing here tests a layer against breaking up, or against a compound of the film.", "known_errors": ["Against 9 binding energies of H, O and small molecules on Ru, Rh and Ir, derived from measurements, the mean absolute error was 0.33 eV (29% of the mean size) in rev-vdW-DF2, 0.49 (43%) in r²SCAN+rVV10, 0.33 (29%) in optB88-vdW and 0.29 (25%) in RPBE. In rev-vdW-DF2, all of them were too strong. RPBE's error is mostly that of NH₃ and two alkanes, which it binds too weakly or not at all. In rev-vdW-DF2, 7 differences between them of over 0.2 eV (0.61 on average) were 25% off, and 100% had the right sign. So rev-vdW-DF2 missed our pass mark (0.2 eV and 25%, with differences under 50% off and 85% right in sign). Trends between faces are barely tested. No measured case had a halogen, a precursor or a large ligand, or was on Mo or a compound.", "Against the 7 densest layers seen in vacuum on Ru and Rh, the mean absolute error was 0.10 of a layer (17% of the mean size) in rev-vdW-DF2, 0.14 (23%) in r²SCAN+rVV10, 0.10 (17%) in optB88-vdW and 0.08 (14%) in RPBE. Ours end where one more molecule binds by under 30 kT, partly at assumed temperatures, and Cl's and Br's were 56% and 31% too dense in rev-vdW-DF2, though slow sticking may limit the measured ones. Against 2 measured falls of binding with coverage on Ru, the mean absolute error was 0.18 eV (41% of the mean size) in rev-vdW-DF2, 0.15 (34%) in r²SCAN+rVV10, 0.18 (40%) in optB88-vdW and 0.07 (16%) in RPBE. So rev-vdW-DF2 met our pass mark (20% in the layers, and 0.2 eV and 50% in the falls). No measured case was of a large ligand, or on Mo or a compound.", "For 42 random fragments and faces, a search twice as long from another seed differed by 0.010 eV a copy on average over 216 counts (4% of their mean change with coverage), and 0.24 at worst, where no atom of the slab had moved by over 0.8 Å. Where one had, it was 0.037 eV a copy on average over 69 counts (11% of their mean change with coverage), and 0.23 at worst.", "In 54 random cases with no spin in the narrower cells, VASP's r²SCAN+rVV10 gave the changes in a copy's mean energy with coverage within 0.011 eV of this program's on average (2.4% of their mean size), and 0.05 eV at worst."], "search": "At each count the learned potential PET-MAD began 64 to 96 relaxations, of ordered and random arrangements and of changes to the lowest. Another learned potential also ranked the lowest, with short anneals. DFT relaxed up to 4 of each count, and a lower one may exist.", "reaction": "SiH4(g) + HCl(g) → SiCl* + 2.5 H2(g)", "how_to_read": "A further copy's energy is the mean for those added since the row before. Structures have z from the clean slab's highest atom. Only the last listed copy vibrates, with everything else still, and it needn't be a typical one.", "clean_face_in_rev-vdW-DF2": {"sides_Å": [[10.15, 0.0], [-3.38, 9.57]], "repeats_of_its_smallest_cell": 8, "work_function_eV": 5.14, "highest_atoms_Å": "Si 6.77 5.98 -2.09; Si 1.69 5.98 -2.09; Si 5.08 3.59 -2.09; Si 8.46 1.20 -2.09; Si 0.00 3.59 -2.09; Si 3.38 1.20 -2.09; Si 3.38 8.38 -2.09; Si -1.69 8.37 -2.09; Ru 4.23 5.98 -2.18; Ru -0.85 5.98 -2.18; Ru 2.54 3.59 -2.18; Ru 5.92 1.20 -2.18; Ru 7.61 3.59 -2.18; Ru 0.85 1.20 -2.18; Ru 0.85 8.37 -2.18; Ru 5.92 8.37 -2.18; Si 5.08 7.18 0.00; Si 0.00 7.18 0.00; Si 3.39 4.79 0.00; Si 6.77 2.39 0.00; Si -1.69 4.79 0.00; Si 1.69 2.39 0.00; Si 5.08 0.00 0.00; Si 0.00 0.00 0.00; Ru 5.92 4.79 -0.15; Ru 0.85 4.79 -0.15; Ru 4.23 2.39 -0.15; Ru 7.62 0.00 -0.15; Ru -0.85 2.39 -0.15; Ru 2.54 0.00 -0.15; Ru 2.54 7.18 -0.15; Ru -2.54 7.18 -0.15"}, "layers": [{"copies": 1, "per_nm²": 1.0, "in_rev-vdW-DF2": {"copies_by_their_bonds": {"Si to 2 Ru and 2 Si": 1}, "bonds_to_the_slab_Å": {"Si–Ru": "2.30", "Si–Si": "2.78 to 2.82"}, "mean_bader_charge_e": 0.44, "work_function_eV": 5.07, "largest_move_of_a_slab_atom_Å": 0.12, "the_last_copy's_wavenumbers_cm-1": "18 61 139 212 264 591"}}, {"copies": 3, "per_nm²": 3.1, "mean_of_all_copies_eV": {"rev-vdW-DF2": -1.56, "r²SCAN+rVV10": -1.58, "optB88-vdW": -1.46, "RPBE": -1.04}, "in_rev-vdW-DF2": {"copies_by_their_bonds": {"Si to 2 Ru and 2 Si": 3}, "bonds_to_the_slab_Å": {"Si–Ru": "2.29 to 2.30", "Si–Si": "2.81"}, "to_the_nearest_other_copy_Å": "5.07 to 5.08", "mean_bader_charge_e": 0.44, "work_function_eV": 4.98, "largest_move_of_a_slab_atom_Å": 0.11, "the_last_copy's_wavenumbers_cm-1": "19 59 137 213 271 585", "structure_Å": "Si 3.38 1.20 1.73; Cl 3.38 1.20 3.79; Si 1.69 5.98 1.74; Cl 1.68 5.99 3.79; Si 6.77 5.98 1.73; Cl 6.76 5.99 3.79"}}, {"copies": 4, "per_nm²": 4.1, "mean_of_all_copies_eV": {"rev-vdW-DF2": -1.55, "r²SCAN+rVV10": -1.55, "optB88-vdW": -1.47, "RPBE": -0.95}, "in_rev-vdW-DF2": {"copies_by_their_bonds": {"Si to 2 Ru and 1 Si": 3, "Si to 1 Ru and 1 Si": 1}, "bonds_to_the_slab_Å": {"Si–Ru": "2.36 to 2.56", "Si–Si": "2.59 to 2.88"}, "to_the_nearest_other_copy_Å": "2.35 to 2.46", "contacts_of_bonding_length_between_copies": {"Cl–Si": 1, "Si–Si": 2}, "mean_bader_charge_e": 0.2, "work_function_eV": 5.36, "largest_move_of_a_slab_atom_Å": 0.33, "the_last_copy_is_bonded": "Si to 2 Ru and 1 Si", "the_last_copy's_wavenumbers_cm-1": "72 83 185 198 301 529", "structure_Å": "Si 1.57 6.03 1.91; Cl 2.49 5.20 3.57; Si 6.40 7.32 2.17; Cl 6.44 5.71 3.49; Si -1.63 8.41 1.97; Cl -0.09 7.09 3.19; Si 4.17 8.33 1.88; Cl 3.40 8.87 3.74"}}, {"copies": 5, "per_nm²": 5.1, "mean_of_all_copies_eV": {"rev-vdW-DF2": -1.53, "r²SCAN+rVV10": -1.53, "optB88-vdW": -1.45, "RPBE": -0.9}, "in_rev-vdW-DF2": {"copies_by_their_bonds": {"Si to 2 Ru and 1 Si": 3, "Si to 1 Ru and 1 Si": 1, "Si to 2 Ru and 2 Si": 1}, "bonds_to_the_slab_Å": {"Si–Ru": "2.26 to 2.58", "Si–Si": "2.62 to 2.91"}, "to_the_nearest_other_copy_Å": "2.27 to 3.12", "contacts_of_bonding_length_between_copies": {"Si–Si": 2, "Cl–Si": 1}, "mean_bader_charge_e": 0.27, "work_function_eV": 5.2, "largest_move_of_a_slab_atom_Å": 0.37, "the_last_copy_is_bonded": "Si to 2 Ru and 2 Si", "the_last_copy's_wavenumbers_cm-1": "39 91 140 213 296 596", "structure_Å": "Si -1.66 8.49 1.96; Cl 0.08 7.21 3.23; Si 4.22 8.44 1.88; Cl 3.46 9.03 3.73; Si 1.71 6.25 1.99; Cl 2.76 5.43 3.59; Si 6.40 7.35 2.19; Cl 6.50 5.80 3.59; Si -0.04 3.67 1.77; Cl -0.32 3.58 3.79"}}, {"copies": 6, "per_nm²": 6.2, "mean_of_all_copies_eV": {"rev-vdW-DF2": -1.51, "r²SCAN+rVV10": -1.51, "optB88-vdW": -1.42, "RPBE": -0.89}, "in_rev-vdW-DF2": {"copies_by_their_bonds": {"Si to 2 Ru and 1 Si": 4, "Si to 2 Ru and 2 Si": 1, "Si to 1 Ru and 1 Si": 1}, "bonds_to_the_slab_Å": {"Si–Ru": "2.32 to 2.59", "Si–Si": "2.51 to 2.90"}, "to_the_nearest_other_copy_Å": "2.28 to 2.52", "contacts_of_bonding_length_between_copies": {"Si–Si": 3, "Cl–Si": 1}, "mean_bader_charge_e": 0.22, "work_function_eV": 5.35, "largest_move_of_a_slab_atom_Å": 0.37, "the_last_copy_is_bonded": "Si to 1 Ru and 1 Si", "the_last_copy's_wavenumbers_cm-1": "69 77 177 213 363 533", "structure_Å": "Si 6.80 5.94 1.85; Cl 7.88 5.37 3.53; Si 3.89 8.40 1.98; Cl 5.18 7.23 3.28; Si 7.91 1.80 1.87; Cl 8.72 1.40 3.75; Si 3.57 0.51 1.89; Cl 2.58 0.93 3.67; Si 5.69 2.99 1.95; Cl 5.01 3.44 3.86; Si 1.63 8.18 2.27; Cl 0.96 6.88 3.74"}}, {"copies": 7, "per_nm²": 7.2, "mean_of_all_copies_eV": {"rev-vdW-DF2": -1.47, "r²SCAN+rVV10": -1.48, "optB88-vdW": -1.39, "RPBE": -0.81}, "in_rev-vdW-DF2": {"copies_by_their_bonds": {"Si to 2 Ru and 1 Si": 5, "Si to 2 Ru and 2 Si": 1, "Si to 1 Ru and 1 Si": 1}, "bonds_to_the_slab_Å": {"Si–Ru": "2.30 to 2.56", "Si–Si": "2.51 to 2.86"}, "to_the_nearest_other_copy_Å": "2.27 to 3.35", "contacts_of_bonding_length_between_copies": {"Si–Si": 3, "Cl–Si": 1}, "mean_bader_charge_e": 0.25, "work_function_eV": 5.17, "largest_move_of_a_slab_atom_Å": 0.38, "the_last_copy_is_bonded": "Si to 1 Ru and 1 Si", "the_last_copy's_wavenumbers_cm-1": "72 91 182 211 379 534"}}, {"copies": 8, "per_nm²": 8.2, "mean_of_all_copies_eV": {"r²SCAN+rVV10": -1.37, "optB88-vdW": -1.26, "RPBE": -0.63}, "in_rev-vdW-DF2": {"copies_by_their_bonds": {"Si to 2 Ru and 1 Si": 7, "Si to 1 Ru and 1 Si": 1}, "bonds_to_the_slab_Å": {"Si–Ru": "2.30 to 2.57", "Si–Si": "2.28 to 2.80"}, "to_the_nearest_other_copy_Å": "2.26 to 3.10", "contacts_of_bonding_length_between_copies": {"Si–Si": 4, "Cl–Si": 1}, "mean_bader_charge_e": 0.26, "work_function_eV": 5.03, "largest_move_of_a_slab_atom_Å": 0.36, "the_last_copy_is_bonded": "Si to 1 Ru and 1 Si", "the_last_copy's_wavenumbers_cm-1": "77 97 183 233 380 532"}}, {"copies": 9, "per_nm²": 9.3, "mean_of_all_copies_eV": {"r²SCAN+rVV10": -1.23, "optB88-vdW": -1.15, "RPBE": -0.48}, "in_rev-vdW-DF2": {"copies_by_their_bonds": {"Si to 2 Ru and 1 Si": 7, "Si to 1 Ru and 1 Si": 1, "Si to 2 Ru and 2 Si": 1}, "bonds_to_the_slab_Å": {"Si–Ru": "2.35 to 2.64", "Si–Si": "2.28 to 2.93"}, "to_the_nearest_other_copy_Å": "2.24 to 2.45", "contacts_of_bonding_length_between_copies": {"Si–Si": 5, "Cl–Si": 1}, "mean_bader_charge_e": 0.25, "work_function_eV": 5.11, "largest_move_of_a_slab_atom_Å": 0.49, "the_last_copy_is_bonded": "Si to 2 Ru and 1 Si", "the_last_copy's_wavenumbers_cm-1": "90 174 190 244 348 496"}}, {"copies": 10, "per_nm²": 10.3, "mean_of_all_copies_eV": {"rev-vdW-DF2": -1.07, "r²SCAN+rVV10": -1.06, "optB88-vdW": -0.98, "RPBE": -0.29}, "in_rev-vdW-DF2": {"copies_by_their_bonds": {"Si to 2 Ru and 1 Si": 6, "no bond to the slab": 2, "Si to 2 Ru and 2 Si": 1, "Si to 1 Ru and 1 Si": 1}, "bonds_to_the_slab_Å": {"Si–Ru": "2.34 to 2.65", "Si–Si": "2.28 to 2.83"}, "to_the_nearest_other_copy_Å": "2.20 to 2.56", "contacts_of_bonding_length_between_copies": {"Si–Si": 9, "Cl–Si": 2}, "mean_bader_charge_e": 0.18, "work_function_eV": 5.5, "largest_move_of_a_slab_atom_Å": 0.39, "the_last_copy_is_bonded": "no bond to the slab", "the_last_copy's_wavenumbers_cm-1": "110 132 146 302 347 451"}}, {"copies": 12, "per_nm²": 12.3, "mean_of_all_copies_eV": {"rev-vdW-DF2": -0.58, "r²SCAN+rVV10": -0.54, "optB88-vdW": -0.49, "RPBE": 0.25}, "in_rev-vdW-DF2": {"copies_by_their_bonds": {"Si to 2 Ru and 1 Si": 8, "Si to 2 Ru and 2 Si": 4}, "bonds_to_the_slab_Å": {"Si–Ru": "2.38 to 2.63", "Si–Si": "2.48 to 2.73"}, "to_the_nearest_other_copy_Å": "2.32 to 2.38", "contacts_of_bonding_length_between_copies": {"Si–Si": 10}, "mean_bader_charge_e": 0.24, "work_function_eV": 5.43, "largest_move_of_a_slab_atom_Å": 0.93, "the_last_copy_is_bonded": "Si to 2 Ru and 2 Si", "the_last_copy's_wavenumbers_cm-1": "155 209 237 251 343 595", "structure_Å": "Si -1.32 7.99 2.18; Cl -1.64 8.11 4.20; Si 7.31 1.74 2.11; Cl 7.61 1.54 4.13; Si 3.59 6.00 2.12; Cl 3.78 5.99 4.17; Si 7.16 5.66 2.19; Cl 6.84 5.71 4.22; Si 2.38 9.14 2.13; Cl 2.52 8.74 4.15; Si 0.54 6.53 2.11; Cl 0.84 6.33 4.13; Si 5.45 3.21 2.18; Cl 5.13 3.32 4.20; Si -1.00 4.36 2.13; Cl -0.86 3.95 4.15; Si 3.78 0.87 2.19; Cl 3.46 0.93 4.22; Si 2.51 3.97 1.82; Cl 2.04 3.47 3.71; Si 0.20 1.22 2.12; Cl 0.40 1.20 4.17; Si 5.89 8.76 1.82; Cl 5.42 8.25 3.71"}}], "denser_layers": "With 13 copies PET-MAD's relaxations left no such layer: a copy broke up (28 starts); a copy rose out of contact with the slab (4 starts). DFT didn't try that count. So the last row is where the search ended, and a real layer may saturate before or after it.", "lower_structures": ["In rev-vdW-DF2, with 8 in the cell, a start in which a copy broke up ended 0.77 eV a cell lower, so that layer is at best metastable."], "whether_the_methods_agree_on_further_copies": {"margin_eV": 0.05, "on_each_member's_sign": {"agree": 7, "disagree": 2}, "on_each_pair's_order": {"agree": 30, "disagree": 4, "too_close_to_tell": 2}}, "doubts": ["Some of these results are doubtful; see the notes after them."], "notes_on_the_results": {"doubts": ["With 12 in the cell, atoms of the slab move by up to 0.9 Å, which the listed structures don't show. So those energies include a lifting of atoms or a rebuilding of the face, which wasn't searched for itself. They can lie several eV a cell above the lowest, so no further copy's energy is listed between such a row and the next."]}, "run_times": ["a search for a fragment's layers with the learned potential PET-MAD (96 atoms): 2,830 s on 16 vCPUs (AMD EPYC).", "anneals by molecular dynamics, and relaxations with a learned potential, and not DFT, 10 runs (66 to 88 atoms): 89 to 128 s each on one shared H100.", "relaxations with a learned potential, and not DFT, 10 runs (66 to 88 atoms): 1 to 2 s each on one shared H100.", "rev-vdW-DF2 relaxation of a slab in our DFT code, 37 runs (64 to 88 atoms): 22 to 259 s each on 16 vCPUs (AMD EPYC).", "rev-vdW-DF2 single point on a slab in our DFT code, with a search for lower electronic states, 12 runs (64 to 88 atoms): 13 to 338 s each on 16 vCPUs (AMD EPYC).", "r²SCAN+rVV10 single point on a slab in our DFT code, with a search for lower electronic states, 11 runs (64 to 88 atoms): 79 to 157 s each on 16 vCPUs (AMD EPYC).", "optB88-vdW single point on a slab in our DFT code, with a search for lower electronic states, 11 runs (64 to 88 atoms): 22 to 57 s each on 16 vCPUs (AMD EPYC).", "RPBE single point on a slab in our DFT code, with a search for lower electronic states, 11 runs (64 to 88 atoms): 19 to 51 s each on 16 vCPUs (AMD EPYC).", "rev-vdW-DF2 force constants of an adsorbate by finite differences in our DFT code, 10 runs (66 to 88 atoms): 157 to 238 s each on 16 vCPUs (AMD EPYC)."]}